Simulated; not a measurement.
{"subject": "γ-InSe with Si on 6.25% of the In sites (1.1×10²¹ cm⁻³)", "series": ["Dopants on 6.25% of the In sites of γ-InSe (1.1×10²¹ cm⁻³)", "Si on In in γ-InSe"], "host": {"name": "γ-InSe", "space_group": "R3m", "conventional_vectors_ang": {"a": [4.019, 0.0, 0.0], "b": [-2.01, 3.481, 0.0], "c": [0.0, 0.0, 25.252]}, "about": "Its lattice was relaxed beforehand in our DFT code, with r²SCAN+rVV10. It's the bulk layered crystal, and not a monolayer. Where the cell has several layers, only one holds a dopant.", "conduction_edge_at": "Z", "valence_edge_at": "Z"}, "cell": {"about": "One neutral dopant in a periodic cell with the undoped lattice, so the dopants form an ordered array, all of them substitutional, with no pairs, clusters or compensating defects. It doesn't show whether so much can be dissolved, or how much of it would be active in a real sample. In particular, one neutral dopant can't form a negative DX centre by taking another's electron.", "formula": "In15Se16Si", "nearest_dopants_apart_ang": 8.0, "vectors_ang": [[-8.038, 0.0, 0.0], [-4.019, -6.961, 0.0], [0.0, -4.641, 16.835]]}, "structure": {"method": "r²SCAN+rVV10 in VASP 6.6.1 (our patched build), on a k-mesh of 4×4×4, shifted off Γ, with our own optimiser. PBEsol first relaxed 12 starts with no symmetry in a cell of 64 atoms: the dopant on each of the 2 distinct sites, and on the best one or two, with its neighbours moved out or in, with a bond broken in either of two ways, and shaken. r²SCAN+rVV10 then relaxed the lowest few there, each with the symmetry that it nearly had, and the best once more with no symmetry and a bond stretched. The lowest, and up to three others that might be lower at this concentration, were then relaxed in this cell. A form with less symmetry is taken only if it's lower by about 0.03 eV. In r²SCAN+rVV10, a dopant whose valence differs from the replaced atom's began with a moment, and unless one is given lost it, or was lower without it. A hybrid's own relaxation, which wasn't run, might trap a carrier that this leaves free.", "site": "In 3a, beside 3 Se and 1 In (in its layer's upper half, along z)", "point_group": "3m", "keeps_the_site's_symmetry": true, "dopant's_move_ang": 0.13, "bonds_ang": ["Se 2.368", "Se 2.368", "Se 2.368", "In 2.682"], "the_replaced_atom's_bonds_ang": ["Se 2.645", "Se 2.645", "Se 2.645", "In 2.787"], "atoms_near_the_dopant_ang": ["Si 0.000 0.000 0.000", "Se 0.000 2.150 0.993", "Se 1.862 -1.075 0.993", "Se -1.862 -1.075 0.993", "In 0.000 0.000 -2.682"], "other_forms": [{"energy_over_it_eV": 0.0, "site": "In 3a, beside 3 Se and 1 In (in its layer's lower half, along z)", "point_group": "3m", "keeps_the_site's_symmetry": true, "dopant's_move_ang": 0.14, "bonds_ang": ["Se 2.366", "Se 2.366", "Se 2.366", "In 2.681"]}], "notes": ["Another site or form lies close, and the other methods might prefer it."]}, "lattice_strain": {"method": "r²SCAN+rVV10 in VASP 6.6.1 (our patched build): the doped cell's stress, less the undoped cell's and corrected for the plane waves' cutoff and the forces left on its atoms, over the host's stiffness. This is the strain that would free the cell, to first order, averaged over the dopant's orientations. It includes the free carriers' own effect. The bands below are at the undoped lattice, and the gap's further change is the undoped host's under this strain, in r²SCAN+rVV10.", "known_error": "Against measured lattices, for 17 dopants in Si, Ge, diamond, GaAs, GaSb and two oxides, the median error in the strain over the dopants' density was 0.25 Å³, or 9%, with every sign right, which passed our check. In those oxides, Nb's in SrTiO₃ was 1% too large, and Sn's in In₂O₃ 37% too small. It has no layered host. ", "mean_linear_strain_percent": -0.258, "by_axis_percent": {"across c": -0.003, "along c": -0.767}, "linear_strain_over_the_dopants'_density_ang3": -2.43, "gap's_further_change_eV": -0.041}, "bands": {"method": "Each method is a self-consistent run in VASP 6.6.1 (our patched build) on the structure above, with a Gaussian smearing of 0.08 eV and no spin–orbit coupling. Our own script unfolds its orbitals by projecting them on the host's Bloch states. A doped cell's band edge is where most of the weight of the host's edge state has gone, so the dopant's own states may lie in the gap beyond it. Where the dopant splits degenerate states, an edge or valley is the mean of those that fold onto one k-point of the cell. Changes are from the same cell with no dopant, and an edge's own shift is against the mean potential at the cores of the host's atoms beyond the dopant's neighbours. A share on an atom is that of the weight within all the atoms' spheres. Carriers count as free where over half of their orbital (or 35%, if that gives a whole number of them) lies on the host's few states nearest the edge, or nearly all on its nearest dozen, and the edge itself holds some. Two filled orbitals that share one such state evenly count as one. The plane waves reach 330 eV, with the PAW files In_d_GW, Se_GW and Si_GW. The undoped host's Fermi surface for that many carriers comes from fine k-meshes of its primitive cell, in the same method, at 0 K, and gives the rigid bands' values. The unfolded band's shift and slope at 4 pairs of k-points then give the values with the dopant, and those with the same carriers in a uniform background in its place. Those points lie away from the array's Bragg planes, on HSE06's surface for the nearest of 0.5, 1, 2 or 3 carriers in the cell. An ordered array also slows an orbital just by mixing in the host's states that it folds nearby, as a random alloy wouldn't. So the slope is divided by that which the same mixture of up to 14 of the nearest would have in the rigid bands. The Fermi level and the edges keep the array's repulsion between those states, except among nearly level ones, whose mean is taken. The optical mass is ne²/ε₀ωp², with ωp unscreened, so a measured plasma edge lies lower by about √ε∞. It has no enhancement by phonons. None of these functionals has the carriers' dynamical screening, which narrows a real doped crystal's gap, and only the hybrid has part of their exchange. The absorption edge is the lowest vertical transition that the carriers don't block, whether or not it's allowed, with no excitons or band tails. The band that holds no carriers is taken to shift as its edge does.", "known_error": "The masses missed our check against measured plasma energies: for 10 pairs of host and dopant, HSE06's median error was 32%, and the meta-GGAs' 19 to 34%. In HSE06, Mo in In₂O₃ got no mass, and counts as a miss. P in Ge was within 1%, Sn in In₂O₃ about 10% too light, C in GaAs 45% too heavy, and Nb in SrTiO₃ 65% too light. Two labs' masses for Al in ZnO themselves differ by a factor of 1.8. The rise of the absorption edge, or of the Fermi level over the valence edge, missed our check: for 10 donors in oxides and GaN, HSE06's was always above the measured one, by a median of 0.24 eV, or 82%, and the meta-GGAs' by 0.23 to 0.29 eV. It had the right order in 39 of the 41 pairs of one lab's samples that differ by over 0.05 eV. The gap's narrowing by carriers missed our check: for Si in β-Ga₂O₃ and Zn in GaAs, HSE06 gave only about 12% of that inferred from measurements, and the meta-GGAs about 5%. Which of a dopant's carriers are bound, and its own levels, weren't checked against measurements, and one dopant in a cell can't be a mixture of charge states. Mo on 6.25% of In₂O₃'s In sites has no free electrons here in HSE06, though measured Mo-doped films have 2 to 5×10²⁰ cm⁻³. In our tests on F in ZnO and Al in Si, a cutoff of 620 eV with finer grids moved the meta-GGAs' change of gap, Fermi level and mass by at most 1%. For Al in 54 atoms of Si, a finer k-mesh moved HSE06's by 3%, 1% and under 1%. The array's shape matters. For 147 dopants in two shapes of cell, scaled to one concentration, r²SCAN's change of gap differed by a median of 0.012 eV (28% of it), and for one in ten by over 0.04 eV, or more than its own size. Between two shapes of cell, for 120 donors and acceptors in r²SCAN, the dopant's effect on the Fermi level differed by a median of 0.006 eV (2% of its depth), and for one in ten by over 0.04 eV (9%). Its effect on the mass differed by under 4% of the mass for nine in ten.", "HSE06, a screened hybrid": {"k_mesh": "3×3×3, through Γ", "spin": "It was run without spin.", "outcome": "Each dopant gives 1 free electron to the host's conduction band, or 1.1×10²¹ cm⁻³.", "undoped_gap_eV": 1.119, "gap_change_eV": -0.342, "conduction_edge": {"shift_eV": -0.432, "weight_kept_percent": 63, "on_the_dopant_percent": 12.0, "split_between": [{"shift_eV": -0.432, "weight_percent": 63}, {"shift_eV": 0.368, "weight_percent": 33}]}, "valence_edge": {"shift_eV": -0.09, "weight_kept_percent": 96, "on_the_dopant_percent": 0.9}, "free_electrons": {"undoped_in_a_uniform_background": {"gap_change_eV": -0.038, "fermi_level_above_the_conduction_edge_eV": 0.896, "absorption_edge's_rise_eV": 0.985, "optical_mass_in_electron_masses": 0.379, "unscreened_plasma_energy_eV": 1.96}, "undoped_with_rigid_bands": {"fermi_level_above_the_conduction_edge_eV": 0.893, "absorption_edge's_rise_eV": 1.021, "optical_mass_in_electron_masses": 0.387, "optical_mass_by_axis": {"across c": 0.378, "along c": 0.405}, "unscreened_plasma_energy_eV": 1.95, "states_at_the_fermi_level_per_eV_cm3": 7.6e+21}}, "notes": ["We couldn't follow the unfolded band at the sampled k-points, where the dopant mixes strongly with it or another band crosses it, so it's given no Fermi level or mass."]}, "r²SCAN, a meta-GGA": {"k_mesh": "6×6×6, shifted off Γ", "spin": "It was run without spin.", "outcome": "Each dopant gives 1 free electron to the host's conduction band, or 1.1×10²¹ cm⁻³.", "undoped_gap_eV": 0.81, "gap_change_eV": -0.255, "conduction_edge": {"shift_eV": -0.339, "weight_kept_percent": 67, "on_the_dopant_percent": 11.0, "split_between": [{"shift_eV": -0.339, "weight_percent": 67}, {"shift_eV": 0.383, "weight_percent": 28}]}, "valence_edge": {"shift_eV": -0.084, "weight_kept_percent": 96, "on_the_dopant_percent": 0.9}, "free_electrons": {"undoped_in_a_uniform_background": {"gap_change_eV": -0.01, "fermi_level_above_the_conduction_edge_eV": 0.853, "absorption_edge's_rise_eV": 0.969, "optical_mass_in_electron_masses": 0.4, "unscreened_plasma_energy_eV": 1.91}, "undoped_with_rigid_bands": {"fermi_level_above_the_conduction_edge_eV": 0.857, "absorption_edge's_rise_eV": 0.984, "optical_mass_in_electron_masses": 0.401, "optical_mass_by_axis": {"across c": 0.404, "along c": 0.397}, "unscreened_plasma_energy_eV": 1.91, "states_at_the_fermi_level_per_eV_cm3": 7.6e+21}, "rigid_bands'_change_with_spin_orbit_coupling": {"fermi_level's_depth_eV": -0.006, "optical_mass_percent": 1}}, "notes": ["We couldn't follow the unfolded band at the sampled k-points, where the dopant mixes strongly with it or another band crosses it, so it's given no Fermi level or mass."]}, "TASK, a meta-GGA made for band gaps": {"k_mesh": "6×6×6, shifted off Γ", "spin": "It was run without spin.", "outcome": "The dopant mixes so strongly with the host's conduction band that its electrons are neither clearly free nor clearly bound, so they are given no number, Fermi level or mass.", "undoped_gap_eV": 1.485, "conduction_edge": {"note": "It isn't well defined, since the dopant spreads its weight over levels that lie well apart.", "split_between": [{"shift_eV": -0.414, "weight_percent": 60}, {"shift_eV": 0.336, "weight_percent": 34}]}, "valence_edge": {"shift_eV": -0.098, "weight_kept_percent": 96, "on_the_dopant_percent": 0.8}}, "LAK, a meta-GGA made for gaps and bonding": {"k_mesh": "6×6×6, shifted off Γ", "spin": "It was run without spin.", "outcome": "The dopant mixes so strongly with the host's conduction band that its electrons are neither clearly free nor clearly bound, so they are given no number, Fermi level or mass.", "undoped_gap_eV": 1.149, "conduction_edge": {"note": "It isn't well defined, since the dopant spreads its weight over levels that lie well apart.", "split_between": [{"shift_eV": -0.398, "weight_percent": 59}, {"shift_eV": 0.301, "weight_percent": 35}]}, "valence_edge": {"shift_eV": -0.086, "weight_kept_percent": 96, "on_the_dopant_percent": 0.9}}, "agreement": "The methods that give one agree on the number of free carriers. At the undoped lattice the gap narrows in HSE06 and r²SCAN."}, "run_times": ["PBEsol relaxation of a doped cell in VASP, 12 runs (64 atoms): 387 to 700 s each on 8 vCPUs (AMD EPYC, Intel Xeon).", "r²SCAN+rVV10 relaxation of a doped cell in VASP, 3 runs (64 atoms): 1,160 to 4,407 s each on 32 vCPUs (AMD EPYC).", "r²SCAN+rVV10 relaxation of a doped cell in VASP, 2 runs (32 atoms): 918 to 1,484 s each on 16 vCPUs (AMD EPYC, Intel Xeon).", "r²SCAN bands of the doped cell in VASP (32 atoms): 468 s on 32 vCPUs (Intel Xeon).", "r²SCAN+rVV10 stress of the doped cell in VASP (32 atoms): 1,433 s on 16 vCPUs (AMD EPYC).", "r²SCAN+rVV10 stress of the undoped cell in VASP (32 atoms): 882 s on 32 vCPUs (AMD EPYC).", "r²SCAN bands of the undoped cell in VASP (32 atoms): 803 s on 32 vCPUs (AMD EPYC).", "r²SCAN bands of the undoped cell with carriers in a uniform background in VASP (32 atoms): 889 s on 32 vCPUs (Intel Xeon).", "TASK bands of the doped cell in VASP (32 atoms): 776 s on 32 vCPUs (AMD EPYC).", "TASK bands of the undoped cell in VASP (32 atoms): 934 s on 32 vCPUs (AMD EPYC).", "TASK bands of the undoped cell with carriers in a uniform background in VASP (32 atoms): 714 s on 32 vCPUs (Intel Xeon).", "LAK bands of the doped cell in VASP (32 atoms): 527 s on 32 vCPUs (AMD EPYC).", "LAK bands of the undoped cell in VASP (32 atoms): 728 s on 32 vCPUs (Intel Xeon).", "LAK bands of the undoped cell with carriers in a uniform background in VASP (32 atoms): 780 s on 32 vCPUs (AMD EPYC).", "HSE06 bands of the doped cell in VASP (32 atoms): 7,421 s on 32 vCPUs (AMD EPYC).", "HSE06 bands of the undoped cell in VASP (32 atoms): 4,835 s on 32 vCPUs (AMD EPYC).", "HSE06 bands of the undoped cell with carriers in a uniform background in VASP (32 atoms): 7,649 s on 32 vCPUs (AMD EPYC)."]}